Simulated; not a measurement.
{"formula": "Zr3TiN4", "space_group": "R-3m", "property": "orbital make-up of the electronic states", "method": {"name": "r²SCAN, with Löwdin's projections of the states", "program": "our DFT code", "known_error": "In our tests on 61 crystals, our DFT code and VASP agreed within 0.05 eV on a centre and 1 point on a share nine times in ten, but another choice of orbitals often changes a share by 10 to 60% of itself, and typically moves a centre by 0.1 eV, or by 0.3 for an early metal's d and 0.7 for a metal's p."}, "notes": ["Our DFT code projects the states on free atoms' orbitals, made orthogonal by Löwdin's method, and our own script averages over energy, so counts and shares are approximate.", "A shell's centre is the mean energy of the middle 80% of its filled states, over all its element's atoms, and its marks are the means around their 10% and 90% points. Its count includes its share of the bonds, so a formally empty shell has one too.", "What a shell has below the lowest energy that is counted, as in the 2s bands of N, O and F, is left out, so its count can be short.", "Energies are from the Fermi level, and states are counted down to −12 eV. A shell may have gaps between its marks, so its centre is a mean and needn't be a level. Weight in a distant band can pull a mark far out, and the centre too.", "Densities of states are of both spins, and are converged to about 5%, except beside narrow peaks and in dips. Those at the Fermi level are averaged over about 0.1 eV, so beside a steep edge they take in its tail.", "The rest of the states lies in shells that aren't named, such as most elements' outer s, or in no orbital, as between the atoms. Most metals' empty p shells aren't projected on, so their neighbours' counts and shares take in part of that weight."], "structure": {"cell": {"a": 3.188, "c": 31.149}, "sites": [["Zr", "3a", 0, 0, 0], ["Zr", "6c", 0, 0, 0.2471], ["Ti", "3b", 0, 0, 0.5], ["N", "6c", 0, 0, 0.1288], ["N", "6c", 0, 0, 0.3766]], "relaxed_in": "r²SCAN", "starting_structure": "a calculated one from the Alexandria database"}, "values": {"filled_shells": {"Zr 4d": {"electrons_per_atom": 2.4, "centre_eV": -4.4, "lower_mark_eV": -6.8, "upper_mark_eV": -0.6}, "Ti 3d": {"electrons_per_atom": 2.5, "centre_eV": -3.54, "lower_mark_eV": -6.3, "upper_mark_eV": -0.3}, "N 2p": {"electrons_per_atom": 4.2, "centre_eV": -5.32, "lower_mark_eV": -6.8, "upper_mark_eV": -3.6}}, "states_at_the_fermi_level_per_eV_per_atom": 0.34, "mean_states_per_eV_per_atom_in_ranges_from_the_fermi_level": {"−1.5 to 0 eV": 0.25, "−0.3 to 0 eV": 0.33, "0 to 0.3 eV": 0.36, "0 to 1.5 eV": 0.51}, "shares_at_the_fermi_level_percent": {"Zr 4d": 50, "Ti 3d": 31, "N 2p": 15, "the rest": 3}, "states_at_the_fermi_level_per_eV_per_atom_of_its_element": {"Zr 4d": 0.46, "Ti 3d": 0.84, "N 2p": 0.11}}, "ground_state": {"method": "r²SCAN", "program": "our DFT code", "energy_above_hull_meV_per_atom": 48, "magnetic_order": "none"}, "notes_on_the_results": {"notes": ["Within 1.5 eV of the Fermi level the density of states, per eV and atom and averaged over about 0.1 eV, is highest (0.91) at the upper end of that range. Within 1.5 eV of the Fermi level it is lowest (0.15) at the lower end of that range."]}, "run_times": {"this_property": ["Our DFT code, r²SCAN single point with density of states (8 atoms, 13×13×13 k-mesh, 24×24×24 k-mesh for the density of states): 27 s on 16 vCPUs (AMD EPYC)."]}}